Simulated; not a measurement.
{"material": "Mo(110) on Al₂O₃(11−20) (corundum structure)", "family": "metal films on oxides and halides", "design": {"metal": "Mo(110)", "substrate": "Al2O3(11-20)"}, "interface": "Mo(110) on Al₂O₃(11−20) (corundum structure)", "metal_structure": "bcc", "model": "A clean film on a clean face, at 0 K. It is strained to a common cell with at least six of its atoms to a layer, and never to a smaller one or a multiple of that, even where the two lattices match, so it usually meets the face at many different sites. The work of adhesion is the work to part them, or twice the metal's surface energy if that is less. The contact angle follows from it by the Young–Dupré equation.", "method": "r²SCAN+rVV10 with PAW at 450 eV, in the DFT code. The learned potential PET-MAD searched for the face's reconstruction and the film's placing, and DFT relaxed the lowest that it found, with the ceramic's lower half held and the film's outer layers rigid. There is no dipole correction. Each material's crystal and surface energy, and an insulator's band edges, were calculated once beforehand, and aren't among this design's timed runs.", "check_against_measurements": {"summary": "The work of adhesion was compared with published wetting, mostly read at second hand (Harding 1970, Ogino 1973, Li 1992, Gladkikh 2015, and others). Nearly all is of liquid drops, whose works were divided by 0.78, the median ratio of the liquids' measured tensions to the calculated surface energies. On 46 pairs, changes were 0.73 J/m² off, against 0.84 for predicting none, but changes of substrate alone were no better than predicting none, and Fe, Co and Ni on silica came out about 1 J/m² too low. So the least change is supported only for a change of metal. A single contact angle, fitted to all pairs, does better, at 0.60. Pairs that reacted in the laboratory were left out, though some are allowed here, such as Ti on MgO. The angle was not scored, and the height and the barrier are unchecked. Three pairs that were found later, on Y₂O₃ and BaTiO₃, were missed by 0.4 to 0.6 J/m², and leave those figures nearly as they are. Only 16 of the listed crystals were compared, so the rest are unchecked, as are films of Sb, Bi and compounds.", "properties": {"work of adhesion": {"bar": "missed, with an error in a change of 0.73 J/m² where at most 0.45 was allowed, and 73% of signs right where 80% were needed", "least_change_taken_as_resolved": "0.8 J/m²"}}, "failed": {"a work of adhesion's change between two substrates": "an error in a change of 0.68 J/m², against a bar of 0.45 and 0.60 for predicting no change"}}, "work_of_adhesion_J_per_m2": 2.11, "work_to_part_J_per_m2": 2.11, "work_to_part_before_sides_relax_J_per_m2": 3.44, "work_to_part_by_PET_MAD_J_per_m2": 1.54, "given_back_as_sides_relax_J_per_m2": {"film": 0.17, "ceramic": 1.17}, "contact_angle_degrees": 112, "metal_surface_energy_J_per_m2": 3.37, "ceramic_surface_energy_mean_of_both_faces_J_per_m2": 2.51, "first_layer_above_highest_ceramic_atom_angstrom": 1.65, "first_layer_to_nearest_ceramic_atom": {"Mo–O": {"least_angstrom": 2.02, "mean_angstrom": 2.27, "film_atoms": 10, "film_atoms_near_the_least": 8, "near_means_within_angstrom": 0.35}, "Mo–Al": {"least_angstrom": 2.87, "mean_angstrom": 2.99, "film_atoms": 10, "film_atoms_near_the_least": 10, "near_means_within_angstrom": 0.35}}, "in_the_top_angstrom_of_a_cell_of_the_bare_face": "3 O and 4 Al", "area_angstrom2": 71.2, "film_principal_strains": [0.0273, -0.0085], "angle_as_laid_between_film_shortest_in_plane_bond_and_face_shortest_repeat_degrees": 14.8, "k_mesh": [3, 3, 1], "electron_barrier_with_HSE06_edges_eV": 3.07, "ceramic_HSE06_gap_on_its_mesh_eV": 8.16, "barrier_range_over_the_middle_atoms_eV": 0.35, "barrier_definition": "The bulk's HSE06 conduction edge, lined up on the electrostatic potential at the slab's middle atoms, less the slab's r²SCAN+rVV10 Fermi level. The range is the span of those atoms' line-ups. That span is between single sites of a thin, relaxed slab, and isn't the mean's error. In 173 test designs the innermost atoms alone moved the mean by at most about 0.25 eV.", "bulk_HSE06_and_r2SCAN_edges_seconds_on_16_CPUs": 27, "structure_relaxed_by_PET_MAD": {"cell_angstrom": [[-6.465, 5.094, 0.0], [-7.506, -5.094, 0.0], [0.0, 0.0, 28.328]], "elements": ["O", "O", "O", "O", "O", "O", "Al", "Al", "Al", "Al", "Al", "Al", "Al", "Al", "O", "O", "O", "O", "O", "O", "O", "O", "O", "O", "O", "O", "Al", "Al", "Al", "Al", "Al", "Al", "Al", "Al", "O", "O", "O", "O", "O", "O", "O", "O", "O", "O", "O", "O", "Al", "Al", "Al", "Al", "Al", "Al", "Al", "Al", "O", "O", "O", "O", "O", "O", "O", "O", "O", "O", "O", "O", "Al", "Al", "Al", "Al", "Al", "Al", "Al", "Al", "O", "O", "O", "O", "O", "O", "Mo", "Mo", "Mo", "Mo", "Mo", "Mo", "Mo", "Mo", "Mo", "Mo", "Mo", "Mo", "Mo", "Mo", "Mo", "Mo", "Mo", "Mo", "Mo", "Mo", "Mo", "Mo", "Mo", "Mo", "Mo", "Mo", "Mo", "Mo", "Mo", "Mo", "Mo", "Mo", "Mo", "Mo", "Mo", "Mo", "Mo", "Mo", "Mo", "Mo"], "positions_angstrom": [[-1.748, -0.003, 5.5], [-8.734, -0.003, 5.5], [-4.003, 1.808, 5.752], [-10.989, 1.808, 5.752], [-5.955, 3.285, 5.753], [-6.476, -1.809, 5.753], [-2.392, 1.327, 6.387], [-9.378, 1.327, 6.387], [-8.089, -1.332, 6.388], [-7.568, 3.762, 6.388], [-11.724, -1.608, 6.476], [-4.738, -1.608, 6.476], [-5.741, 1.606, 6.475], [-6.262, -3.488, 6.475], [-8.024, -3.317, 7.044], [-7.503, 1.777, 7.044], [-9.964, -1.778, 7.046], [-2.978, -1.778, 7.046], [-5.24, -0.0, 7.277], [-12.226, -0.0, 7.277], [-4.98, 2.546, 7.971], [-5.5, -2.548, 7.971], [-7.736, -0.761, 8.097], [-7.215, 4.333, 8.097], [-2.744, 0.761, 8.097], [-9.729, 0.761, 8.097], [-5.553, 4.073, 8.82], [-6.073, -1.021, 8.82], [-4.406, 1.021, 8.821], [-11.392, 1.021, 8.821], [-8.446, -4.03, 8.76], [-7.925, 1.064, 8.76], [-9.541, -1.064, 8.76], [-2.555, -1.064, 8.76], [-6.23, 0.78, 9.521], [-6.75, -4.314, 9.521], [-11.235, -0.78, 9.521], [-4.249, -0.78, 9.521], [-8.993, -2.547, 9.713], [-8.472, 2.547, 9.713], [-1.742, -0.003, 10.264], [-8.739, 0.003, 10.264], [-4.006, 1.73, 10.496], [-10.983, 1.764, 10.483], [-5.956, 3.329, 10.487], [-6.475, -1.729, 10.491], [-2.297, 1.508, 11.151], [-9.303, 1.496, 11.156], [-8.188, -1.506, 11.151], [-7.639, 3.592, 11.147], [-11.683, -1.488, 11.189], [-4.695, -1.488, 11.214], [-5.782, 1.482, 11.223], [-6.298, -3.608, 11.184], [-7.979, -3.322, 11.856], [-7.484, 1.766, 11.908], [-10.007, -1.772, 11.87], [-2.991, -1.774, 11.903], [-5.227, -0.008, 12.291], [-12.221, -0.002, 12.143], [-4.985, 2.516, 12.7], [-5.497, -2.519, 12.675], [-7.818, -0.773, 12.814], [-7.192, 4.329, 12.87], [-2.665, 0.76, 12.816], [-9.746, 0.777, 12.876], [-5.51, 4.002, 13.697], [-6.208, -1.11, 13.638], [-4.278, 1.092, 13.649], [-11.427, 1.121, 13.699], [-8.386, -4.011, 13.501], [-8.007, 1.072, 13.519], [-9.585, -1.072, 13.536], [-2.46, -1.074, 13.493], [-6.59, 0.508, 14.478], [-6.749, -4.258, 14.274], [-11.232, -0.822, 14.309], [-3.803, -0.538, 14.554], [-9.02, -2.567, 14.252], [-8.437, 2.563, 14.433], [-12.593, 2.511, 16.188], [-9.915, 2.488, 16.083], [-16.457, 0.146, 16.303], [-13.747, 0.07, 16.248], [-10.66, 0.071, 16.241], [-7.95, -0.004, 16.285], [-11.696, 5.279, 16.192], [-14.545, -2.318, 16.137], [-11.841, -2.374, 16.154], [-15.42, 2.632, 16.263], [-13.542, 3.891, 18.365], [-10.782, 3.881, 18.35], [-17.318, 1.371, 18.374], [-14.52, 1.357, 18.415], [-11.719, 1.342, 18.379], [-8.91, 1.361, 18.34], [-6.133, 1.386, 18.358], [-15.518, -1.204, 18.339], [-12.689, -1.184, 18.377], [-9.894, -1.192, 18.411], [-12.646, 2.625, 20.605], [-9.851, 2.625, 20.605], [-16.399, 0.078, 20.605], [-13.605, 0.078, 20.605], [-10.81, 0.078, 20.605], [-8.016, 0.078, 20.605], [-11.687, 5.172, 20.605], [-14.564, -2.469, 20.605], [-11.769, -2.469, 20.605], [-15.44, 2.625, 20.605], [-13.563, 3.899, 22.828], [-10.769, 3.899, 22.828], [-17.317, 1.352, 22.828], [-14.522, 1.352, 22.828], [-11.728, 1.352, 22.828], [-8.934, 1.352, 22.828], [-6.139, 1.352, 22.828], [-15.481, -1.195, 22.828], [-12.687, -1.195, 22.828], [-9.892, -1.195, 22.828]]}, "structure_relaxed_by_DFT": {"cell_angstrom": [[-6.465, 5.094, 0.0], [-7.506, -5.094, 0.0], [0.0, 0.0, 28.328]], "elements": ["O", "O", "O", "O", "O", "O", "Al", "Al", "Al", "Al", "Al", "Al", "Al", "Al", "O", "O", "O", "O", "O", "O", "O", "O", "O", "O", "O", "O", "Al", "Al", "Al", "Al", "Al", "Al", "Al", "Al", "O", "O", "O", "O", "O", "O", "O", "O", "O", "O", "O", "O", "Al", "Al", "Al", "Al", "Al", "Al", "Al", "Al", "O", "O", "O", "O", "O", "O", "O", "O", "O", "O", "O", "O", "Al", "Al", "Al", "Al", "Al", "Al", "Al", "Al", "O", "O", "O", "O", "O", "O", "Mo", "Mo", "Mo", "Mo", "Mo", "Mo", "Mo", "Mo", "Mo", "Mo", "Mo", "Mo", "Mo", "Mo", "Mo", "Mo", "Mo", "Mo", "Mo", "Mo", "Mo", "Mo", "Mo", "Mo", "Mo", "Mo", "Mo", "Mo", "Mo", "Mo", "Mo", "Mo", "Mo", "Mo", "Mo", "Mo", "Mo", "Mo", "Mo", "Mo"], "positions_angstrom": [[-1.748, -0.003, 5.5], [-8.734, -0.003, 5.5], [-4.003, 1.808, 5.752], [-10.989, 1.808, 5.752], [-5.955, 3.285, 5.753], [-6.476, -1.809, 5.753], [-2.392, 1.327, 6.387], [-9.378, 1.327, 6.387], [-8.089, -1.332, 6.388], [-7.568, 3.762, 6.388], [-11.724, -1.608, 6.476], [-4.738, -1.608, 6.476], [-5.741, 1.606, 6.475], [-6.262, -3.488, 6.475], [-8.024, -3.317, 7.044], [-7.503, 1.777, 7.044], [-9.964, -1.778, 7.046], [-2.978, -1.778, 7.046], [-5.24, -0.0, 7.277], [-12.226, -0.0, 7.277], [-4.98, 2.546, 7.971], [-5.5, -2.548, 7.971], [-7.736, -0.761, 8.097], [-7.215, 4.333, 8.097], [-2.744, 0.761, 8.097], [-9.729, 0.761, 8.097], [-5.553, 4.073, 8.82], [-6.073, -1.021, 8.82], [-4.406, 1.021, 8.821], [-11.392, 1.021, 8.821], [-8.446, -4.03, 8.76], [-7.925, 1.064, 8.76], [-9.541, -1.064, 8.76], [-2.555, -1.064, 8.76], [-6.23, 0.78, 9.521], [-6.75, -4.314, 9.521], [-11.235, -0.78, 9.521], [-4.249, -0.78, 9.521], [-8.993, -2.547, 9.713], [-8.472, 2.547, 9.713], [-1.74, -0.003, 10.251], [-8.738, 0.007, 10.251], [-3.998, 1.73, 10.477], [-10.983, 1.771, 10.463], [-5.96, 3.325, 10.463], [-6.48, -1.727, 10.476], [-2.293, 1.508, 11.155], [-9.31, 1.506, 11.15], [-8.184, -1.502, 11.156], [-7.633, 3.594, 11.151], [-11.69, -1.491, 11.185], [-4.706, -1.472, 11.237], [-5.771, 1.478, 11.235], [-6.295, -3.598, 11.186], [-7.978, -3.315, 11.852], [-7.48, 1.775, 11.894], [-10.006, -1.768, 11.849], [-2.996, -1.766, 11.896], [-5.235, 0.004, 12.296], [-12.224, 0.003, 12.111], [-4.971, 2.531, 12.654], [-5.506, -2.519, 12.652], [-7.817, -0.759, 12.802], [-7.191, 4.323, 12.836], [-2.661, 0.773, 12.804], [-9.749, 0.787, 12.84], [-5.51, 4.001, 13.66], [-6.234, -1.128, 13.692], [-4.252, 1.135, 13.683], [-11.43, 1.122, 13.67], [-8.389, -4.005, 13.504], [-8.014, 1.072, 13.486], [-9.598, -1.067, 13.495], [-2.455, -1.055, 13.484], [-6.651, 0.543, 14.522], [-6.751, -4.272, 14.264], [-11.23, -0.8, 14.274], [-3.801, -0.523, 14.54], [-8.997, -2.534, 14.23], [-8.463, 2.557, 14.41], [-12.608, 2.487, 16.144], [-9.911, 2.422, 16.066], [-16.476, 0.101, 16.276], [-13.745, 0.024, 16.219], [-10.698, 0.032, 16.22], [-7.965, -0.045, 16.276], [-11.701, 5.127, 16.22], [-14.536, -2.361, 16.072], [-11.842, -2.43, 16.139], [-15.452, 2.574, 16.248], [-13.566, 3.847, 18.355], [-10.8, 3.821, 18.333], [-17.344, 1.312, 18.355], [-14.531, 1.306, 18.39], [-11.74, 1.294, 18.369], [-8.925, 1.318, 18.317], [-6.138, 1.336, 18.332], [-15.521, -1.254, 18.318], [-12.701, -1.229, 18.369], [-9.912, -1.242, 18.389], [-12.66, 2.582, 20.56], [-9.865, 2.582, 20.56], [-16.413, 0.035, 20.56], [-13.618, 0.035, 20.56], [-10.824, 0.035, 20.56], [-8.03, 0.035, 20.56], [-11.701, 5.129, 20.56], [-14.577, -2.512, 20.56], [-11.783, -2.512, 20.56], [-15.454, 2.582, 20.56], [-13.577, 3.855, 22.783], [-10.783, 3.855, 22.783], [-17.33, 1.308, 22.783], [-14.536, 1.308, 22.783], [-11.742, 1.308, 22.783], [-8.948, 1.308, 22.783], [-6.153, 1.308, 22.783], [-15.495, -1.239, 22.783], [-12.701, -1.239, 22.783], [-9.906, -1.239, 22.783]]}, "run_times": ["search of a film's placings with PET-MAD (120 atoms): 103 s on 16 vCPUs (AMD EPYC).", "r²SCAN+rVV10 relaxation of a slab, 5 runs (40 to 120 atoms): 46 to 443 s each on 16 vCPUs (AMD EPYC).", "r²SCAN+rVV10 levels of a slab (120 atoms): 73 s on 16 vCPUs (AMD EPYC)."]}